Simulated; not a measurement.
{"fragment": "CH3CH", "formula": "C2H4", "face": "NiAl(100)", "about": "Part of a network of reactions for the thermal atomic layer deposition of NiAl on itself. The slab was cut from the crystal at rev-vdW-DF2's lattice (a = 2.881 Å), and is 8.6 Å thick, with its lowest 57% of atoms held and Al outermost. In rev-vdW-DF2 its surface energy is 26% above that of the lowest face that was tried, (110), at chemical potentials midway between those of the film's equilibria with its two neighbouring solids. In rev-vdW-DF2's tests of this slab with Cl, CO and an adatom, a finer k-mesh than the energies' moved an energy of adsorption by up to 0.02 eV (1.4%), a wider cell (where the site was the same) by 0.007 eV (0.4%), and more held layers by 0.03 eV (1.9%), where the percentages are of those energies' mean size.", "method": "Plane-wave PAW DFT. rev-vdW-DF2 made the structures and vibrations, from starts that learned potentials proposed, and r²SCAN+rVV10, optB88-vdW and RPBE are single points on those structures. optB88-vdW is close kin to rev-vdW-DF2, so their agreement shows little, and RPBE has no dispersion, so it binds large fragments too weakly. A star marks what is adsorbed. Each fragment is alone in its cell on a clean face, where a film that grows is crowded and rough. Energies are electronic, with no zero-point energy unless they say so. The slab is Al48Ni36, with its lowest 48 atoms held, in a cell of 1.00 nm² by 25 Å, with a dipole correction. Its k-mesh is 2×2 shifted for structures and 3×3 shifted for energies, which are extrapolated from a Gaussian smearing of 0.2 eV. Each energy had a search for lower electronic states. rev-vdW-DF2's also tested for a magnet, and the other methods have spin only where it found one. Free molecules and solids were relaxed in rev-vdW-DF2 too, in cells and meshes of their own, and each method has one cutoff for them and the slab. Atoms count as bonded within 1.22 times the sum of their covalent radii plus 0.1 Å, and hollows of different stacking aren't told apart. Wavenumbers are with the slab held still, so by the reduced mass the stretch of a bond to one of its atoms is too low, by up to about half where that atom is much the lighter.", "search": "The learned potential PET-MAD relaxed 40 starts, which were made by docking it at random sites. It then tried 16 changes to the lowest. Another learned potential relaxed 96 more starts. DFT relaxed 3 of the proposed structures.", "known_errors": ["Against 9 binding energies of H, O and small molecules on Ru, Rh and Ir, derived from measurements, the mean absolute error was 0.33 eV (29% of the mean size) in rev-vdW-DF2, 0.49 (43%) in r²SCAN+rVV10, 0.33 (29%) in optB88-vdW and 0.29 (25%) in RPBE. In rev-vdW-DF2, all of them were too strong. RPBE's error is mostly that of NH₃ and two alkanes, which it binds too weakly or not at all. In rev-vdW-DF2, 7 differences between them of over 0.2 eV (0.61 on average) were 25% off, and 100% had the right sign. So rev-vdW-DF2 missed our pass mark (0.2 eV and 25%, with differences under 50% off and 85% right in sign). Trends between faces are barely tested. No measured case had a halogen, a precursor or a large ligand, or was on Mo or a compound.", "A random 75 early fragments were searched again, about three times as hard and from another seed. In rev-vdW-DF2 that found a state over 0.1 eV lower (3% of a mean formation energy) in 6 of them, by at most 0.8 eV. The larger ones among them had had about 50 to 65 starts on PET-MAD, where later ones have 112."], "formation_energy_eV": {"reaction": "2 CH4(g) → CH3CH* + 2 H2(g)", "rev-vdW-DF2": 0.79, "r²SCAN+rVV10": 0.96, "optB88-vdW": 0.71, "RPBE": 1.37, "range": "0.66 eV, 69% of their mean size (0.25 eV without RPBE)", "signs": "agree"}, "in_rev-vdW-DF2": {"bonded": "C to 2 Al", "bonds_to_the_slab_Å": {"C1–Al(s)": [2.03, 2.03]}, "own_bonds_Å": {"C1–H2": 1.11, "C1–C3": 1.52, "C3–H4": 1.1, "C3–H5": 1.11, "C3–H6": 1.1}, "bader_charge_e": -1.34, "bader_charges_e": {"C1": -1.28, "H2": -0.02, "C3": 0.03, "H4": -0.01, "H5": -0.05, "H6": -0.01}, "work_function_eV": {"clean": 4.22, "with_it": 4.18}, "largest_move_of_a_slab_atom_Å": 0.2, "wavenumbers_cm-1": "99 138 209 275 397 445 751 910 1001 1004 1191 1346 1416 1433 2862 2893 2927 2949", "poses_and_their_eV_above_it_on_the_structures_mesh": [["C to 2 Al", 0.0], ["C to 2 Al", 0.02]], "structure_Å": "C1 0.00 0.00 1.70; H2 0.86 -0.57 2.10; C3 -0.85 0.57 2.83; H4 -1.26 -0.22 3.47; H5 -1.72 1.14 2.44; H6 -0.28 1.26 3.47; Al(s) 0.70 1.16 0.18; Al(s) -0.80 -1.09 0.18"}, "run_times": ["a search for a fragment's poses with the learned potential PET-MAD (90 atoms): 272 s on 16 vCPUs (Intel Xeon).", "relaxations with a learned potential, and not DFT (90 atoms): 12 s on one shared H100.", "rev-vdW-DF2 relaxation of a slab, 4 runs (84 to 90 atoms): 53 to 155 s each on 16 vCPUs (AMD EPYC, Intel Xeon).", "rev-vdW-DF2 single point on a slab, with a search for lower electronic states, 3 runs (84 to 90 atoms): 25 to 743 s each on 16 vCPUs (AMD EPYC, Intel Xeon).", "r²SCAN+rVV10 single point on a slab, with a search for lower electronic states, 2 runs (84 to 90 atoms): 178 to 214 s each on 16 vCPUs (AMD EPYC, Intel Xeon).", "optB88-vdW single point on a slab, with a search for lower electronic states, 2 runs (84 to 90 atoms): 37 to 115 s each on 16 vCPUs (AMD EPYC, Intel Xeon).", "RPBE single point on a slab, with a search for lower electronic states, 2 runs (84 to 90 atoms): 39 to 58 s each on 16 vCPUs (AMD EPYC, Intel Xeon).", "rev-vdW-DF2 force constants of an adsorbate by finite differences in the DFT code (90 atoms): 641 s on 16 vCPUs (AMD EPYC)."]}